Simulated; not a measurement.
{"formula": "Na2CeSb2S6", "space_group": "C2/m", "property": "Bader charges", "method": {"name": "r²SCAN+rVV10, with Bader's analysis of the density", "program": "our DFT code", "known_error": "In our tests on over 100 crystals, our DFT code's and VASP's mean charges of an element differed by 0.01 e in the median, and by about 0.3 e at most, in perchlorates, where our DFT code's match a calculation with all the electrons."}, "notes": ["A Bader charge is not an oxidation state: in a salt it's usually smaller, and in an alloy it also counts how the atoms share the space.", "Our own script averages the atoms' charges, and gives any maximum of the density on a bond between two like atoms of a non-metal or metalloid to those atoms.", "The values leave out spin–orbit coupling.", "The remaining notes are on the crystal's structure and ground state.", "r²SCAN leaves the 4f electron of trivalent Ce at the Fermi level, which can make an insulator a metal. A partly filled 4f shell has several states in r²SCAN, and a calculation can end in one that is up to 0.1 eV per atom above the lowest.", "Without spin–orbit coupling, a narrow gap in r²SCAN+rVV10 of a compound of Sb, Te, Hg or Tl can be too wide as well as too narrow."], "caution": "The crystal's structure or ground state is in some doubt; see the notes after the results.", "values": {"mean_charges_e": {"Na": 0.86, "Ce": 1.94, "Sb": 1.32, "S": -1.05}, "mean_basin_volumes_Å3": {"Na": 9.4, "Ce": 18.6, "Sb": 19.9, "S": 32.1}}, "structure": {"cell": {"a": 6.912, "b": 11.99, "c": 6.978, "beta": 109.97}, "sites": [["Na", "4g", 0, 0.1684, 0], ["Ce", "2c", 0, 0, 0.5], ["Sb", "4h", 0, 0.3308, 0.5], ["S", "4i", 0.2452, 0, 0.2719], ["S", "8j", 0.2408, 0.17, 0.7259]], "relaxed_in": "r²SCAN+rVV10", "starting_structure": "a calculated one from the Alexandria database"}, "ground_state": {"method": "r²SCAN+rVV10", "program": "our DFT code", "energy_above_hull_meV_per_atom": 65, "magnetic_order": "none"}, "notes_on_the_results": {"notes": ["The remaining notes are on the crystal's structure and ground state.", "Its Ce comes out tetravalent, with no moment, which is doubtful in a compound without N, O, F or Cl: in our tests Ce was trivalent in all 30 such compounds that had a gap and a measured structure, though most of their formulas ask for that. So the real crystal, if it exists, may have moments on Ce, and then a narrower gap or none, whatever the method's usual error."]}, "run_times": {"this_property": ["Our DFT code, r²SCAN+rVV10 single point with Bader charges (11 atoms, 160 k-points): 29 s on 16 vCPUs (Intel Xeon)."]}}